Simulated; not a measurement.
{"fragment": "H", "formula": "H", "covered_by": "CH2CHCHCH2*, 2 in the cell, or 2.0 a nm²", "face": "Ru(0001)", "about": "Part of a network of reactions for the thermal atomic layer deposition of Ru on itself. The slab was cut from the crystal at rev-vdW-DF2's lattice (a = 2.711, c = 4.276 Å), and is 6.4 Å thick, with its lowest 50% of atoms held. In rev-vdW-DF2's tests of this slab with Cl, CO and an adatom, a finer k-mesh than the energies' moved an energy of adsorption by up to 0.01 eV (0.5%), a wider cell (where the site was the same) by 0.01 eV (0.6%), and more held layers by 0.07 eV (3.3%), where the percentages are of those energies' mean size.", "method": "Plane-wave PAW DFT in our DFT code. rev-vdW-DF2 made the structures and vibrations, from starts that learned potentials proposed, and r²SCAN+rVV10, optB88-vdW and RPBE are single points on those structures. optB88-vdW is close kin to rev-vdW-DF2, so their agreement shows little. RPBE has no dispersion, so it binds large fragments too weakly, to the slab and to each other. A star marks what is adsorbed. Energies are electronic, with no zero-point energy unless they say so. PET-MAD ran with D3 dispersion. The slab is Ru64, with its lowest 32 atoms held, in a cell of 1.02 nm² by 22.5 Å, with a dipole correction. Its k-mesh is 2×2 shifted for structures and 3×3 shifted for energies, which are extrapolated from a Gaussian smearing of 0.2 eV. Each energy had a search for lower electronic states. rev-vdW-DF2's also tested for a magnet, and the other methods have spin only where it found one. In a bond or a structure the slab's atoms are marked (s) and the layer's (l), and z is from the slab's highest atom under the layer alone. Atoms count as bonded within 1.22 times the sum of their covalent radii plus 0.1 Å, and hollows of different stacking aren't told apart. Wavenumbers are with the slab held still, so by the reduced mass the stretch of a bond to one of its atoms is too low, by up to about half where that atom is much the lighter. The layer is held still too, so the stretch of a heavy atom's bond to one of its light atoms can be several times too low. The layer's copies are spectators, and whatever the equation names is added to them. Every structure has that same count, which stay whole on the slab but are arranged anew, and its energy is taken against the layer alone, as its own search arranged it, which needn't be the lowest way. What is added can squeeze the spectators into the rest of a small cell, which can cost more than on a wide face at this coverage. Only a metal atom that is added, bare or in a complex, may bond to spectators, and not if one of its ligands is their like. Any other bond to one counts as another species, and so as another step. Whether such a layer would form, or last at a process's temperature, isn't tested here.", "the_layer_alone_in_rev-vdW-DF2": {"copies_by_their_bonds": {"C to 1 Ru (×2); C to 2 Ru; C to 3 Ru": 2}}, "known_errors": ["Against 9 binding energies of H, O and small molecules on Ru, Rh and Ir, derived from measurements, the mean absolute error was 0.33 eV (29% of the mean size) in rev-vdW-DF2, 0.49 (43%) in r²SCAN+rVV10, 0.33 (29%) in optB88-vdW and 0.29 (25%) in RPBE. In rev-vdW-DF2, all of them were too strong. RPBE's error is mostly that of NH₃ and two alkanes, which it binds too weakly or not at all. In rev-vdW-DF2, 7 differences between them of over 0.2 eV (0.61 on average) were 25% off, and 100% had the right sign. So rev-vdW-DF2 missed our pass mark (0.2 eV and 25%, with differences under 50% off and 85% right in sign). Trends between faces are barely tested. No measured case had a halogen, a precursor or a large ligand, or was on Mo or a compound.", "That check is of clean faces. Among spectators only two values were checked, water's binding among O on Ru and CO's barrier to burning among O on Rh (with 0.44 of a layer, against the measured 0.5), and the mean absolute error was 0.18 eV (20% of the mean size) in rev-vdW-DF2, 0.33 (37%) in r²SCAN+rVV10, 0.18 (21%) in optB88-vdW and 0.27 (30%) in RPBE. These are too few for a pass.", "A lower arrangement may exist. A fragment that is no step's reactant has seldom had such a start.", "Of 161 random states and tops on covered faces, a search twice as long from another seed found one lower by over 0.1 eV for 29 (18%), by 1.12 eV at most, and only a higher one for 25. It found one for 1 of the 2 that had none.", "In 14 random cases with no spin in the narrower cells, VASP's r²SCAN+rVV10 gave the saddles' heights over their two ends within 0.008 eV of this program's on average (1.0% of their mean size), and 0.04 eV at worst."], "search": "The learned potential PET-MAD relaxed 72 starts, and then 32 changes to the lowest. Some were set aside, as a spectator broke up (4 starts); it bonded to a spectator (4 starts). Another learned potential relaxed the lowest again. DFT relaxed 5 of the proposed structures.", "reaction": "0.5 H2(g) → H*", "its_energy_eV": {"covered": {"rev-vdW-DF2": -0.56, "r²SCAN+rVV10": -0.65, "optB88-vdW": -0.52, "RPBE": -0.43, "range": "0.22 eV, 41% of their mean size (0.13 eV without RPBE)", "signs": "agree"}, "clean": {"rev-vdW-DF2": -0.62, "r²SCAN+rVV10": -0.73, "optB88-vdW": -0.56, "RPBE": -0.47}}, "rise_from_the_clean_face_eV": {"rev-vdW-DF2": 0.06, "r²SCAN+rVV10": 0.08, "optB88-vdW": 0.04, "RPBE": 0.05, "range": "0.04 eV, of values near zero (0.04 eV without RPBE)", "signs": "agree"}, "in_rev-vdW-DF2": {"bonded": "H to 3 Ru", "bonded_on_the_clean_face": "H to 3 Ru", "bonds_to_the_slab_Å": {"H1–Ru(s)": [1.9, 1.91, 1.92]}, "bader_charge_e": -0.28, "work_function_eV": {"the_layer_alone": 3.98, "with_it": 3.98}, "wavenumbers_cm-1": "763 781 1105", "to_the_nearest_spectators_Å": ["H1–H(l) 3.68", "H1–H(l) 3.69"], "structure_Å": "H1 0.00 0.00 1.05; Ru(s) 1.37 0.79 -0.03; Ru(s) 0.00 -1.55 -0.05; Ru(s) -1.35 0.78 -0.04; H(l) 3.17 -1.62 2.00; H(l) 1.18 -3.12 2.64"}, "run_times": ["a search for a fragment's layers with the learned potential PET-MAD (124 atoms): 1,649 s on 16 vCPUs (AMD EPYC).", "anneals by molecular dynamics, and relaxations with a learned potential, and not DFT (84 atoms): 85 s on one shared H100.", "relaxations with a learned potential, and not DFT, 2 runs (84 to 85 atoms): 1 to 2 s each on one shared H100.", "rev-vdW-DF2 relaxation of a slab in our DFT code, 9 runs (84 to 85 atoms): 66 to 148 s each on 16 vCPUs (AMD EPYC, Intel Xeon).", "rev-vdW-DF2 single point on a slab in our DFT code, with a search for lower electronic states, 4 runs (84 to 85 atoms): 41 to 842 s each on 16 vCPUs (AMD EPYC, Intel Xeon).", "a search for a fragment's poses with the learned potential PET-MAD (65 atoms): 41 s on 16 vCPUs (AMD EPYC).", "a search for a fragment's poses among spectators with the learned potential PET-MAD (85 atoms): 286 s on 16 vCPUs (Intel Xeon).", "r²SCAN+rVV10 single point on a slab in our DFT code, with a search for lower electronic states, 2 runs (84 to 85 atoms): 145 to 284 s each on 16 vCPUs (AMD EPYC, Intel Xeon).", "optB88-vdW single point on a slab in our DFT code, with a search for lower electronic states, 2 runs (84 to 85 atoms): 60 to 76 s each on 16 vCPUs (AMD EPYC).", "RPBE single point on a slab in our DFT code, with a search for lower electronic states, 2 runs (84 to 85 atoms): 40 to 71 s each on 16 vCPUs (AMD EPYC, Intel Xeon).", "rev-vdW-DF2 force constants of an adsorbate by finite differences in our DFT code (85 atoms): 80 s on 16 vCPUs (Intel Xeon)."]}